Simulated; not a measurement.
{"series": "Mn adatoms on monolayer WS₂, under strain", "what_changes": "the biaxial strain", "about": "These values are gathered from the members' own records, and the series may have further members that aren't given here. A pair of members is compared in the methods that have both. The methods disagree on it if two put it in opposite orders, each by more than any stated margin, and it's otherwise too close to tell if one is within that margin. Signs are counted likewise. A percentage is null where the mean size is within the margin. Agreement between methods doesn't show that they're right.", "quantities": [{"quantity": "barrier for hopping, in the easiest direction, in eV", "methods_and_checks": ["Plane-wave PAW in the DFT code. Sites and paths were searched on a learned potential that was corrected to each member's first method, and were converged in every semilocal one, while any hybrid's values are single points. A barrier for hopping is the highest saddle on the lowest route that was found from the adatom's lowest site to a copy of it, less that site's energy. On flat faces, mostly of metals, r²SCAN+rVV10's barriers have a median error of 26% against 87 measurements, which misses our mark of 20%. Only 9 of them weren't on metals."], "members": [{"member": "no strain", "note": "Its own record lists a doubt.", "r²SCAN+rVV10": 0.142, "rev-vdW-DF2": 0.286, "PBEsol": 0.587, "HSE06": 0.005}, {"member": "1.5% of biaxial tension", "note": "Its own record lists a doubt.", "r²SCAN+rVV10": 0.198, "HSE06": 0.096}, {"member": "3% of biaxial tension", "note": "Its own record lists a doubt.", "r²SCAN+rVV10": 0.27}]}, {"quantity": "adsorption energy, in eV", "methods_and_checks": ["Plane-wave PAW in the DFT code. Sites and paths were searched on a learned potential that was corrected to each member's first method, and were converged in every semilocal one, while any hybrid's values are single points. An adsorption energy is from the clean slab and the free atom, and is negative where the atom binds. Against 26 measured adsorption energies of metal atoms, nearly all on metals, r²SCAN+rVV10's median error is 26% (0.53 eV; always guessing the measured median gives 15%), and it binds too strongly in 21. That misses our mark of 10%."], "members": [{"member": "no strain", "note": "Its own record lists a doubt.", "r²SCAN+rVV10": -0.649, "rev-vdW-DF2": -0.726, "PBEsol": -1.236, "HSE06+D3(BJ)": -0.442}, {"member": "1.5% of biaxial tension", "note": "Its own record lists a doubt.", "r²SCAN+rVV10": -0.719, "HSE06+D3(BJ)": -0.554}, {"member": "3% of biaxial tension", "note": "Its own record lists a doubt.", "r²SCAN+rVV10": -0.94, "HSE06+D3(BJ)": -0.79}]}]}